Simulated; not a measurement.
{"formula": "La5Co5Ga", "space_group": "Cmcm", "property": "relaxed structure and formation energy", "method": {"name": "r²SCAN", "program": "dft", "known_error": "On magnetic metals in our tests, it missed measured formation enthalpies by 0.08 eV per atom and volumes by 2% on average. Its competing phases and elements may have used any of our builds. Put on one zero, their energies agreed within 0.13 meV per atom in nine of ten, but about one magnetic run in fifty ended in another state."}, "notes": ["The hull is built from a list of measured and predicted phases of these elements, in the same method. Most of those were relaxed by a learned potential and then loosely by DFT, which in a few left the potential's cell as it was.", "In our tests the cohesive energies of 22 transition metals missed by 0.4 eV per atom on average, and a compound carries its elements' errors in proportion.", "The states at the Fermi level are averaged over about 0.1 eV.", "A label such as La1 counts that element's sites, in the structure's order.", "The formation energy is relative to double hcp La, ferromagnetic fcc Co (lower in r²SCAN than its usual form) and α-Ga.", "Our list of phases has no other structure of this formula, so none was compared.", "r²SCAN puts the magnetic metals Cr, Fe and Co too low in energy beside many of their compounds, so one that has been made can seem unstable, most of all where that element is among its competing phases. In our tests, the formation energies of CoSb, Co₂P, Zr₂Co, HfCo₂, FeGe, FeSi and Cr₃Si lay about 0.1 to 0.2 eV per atom above measured ones, but those of Pt's alloys with Cr or Fe (CrPt₃, FePt, FePt₃ and Fe₃Pt) lay about as far below.", "r²SCAN can give a metal moments that are too large, or that the real one lacks, and can choose the wrong order."], "caution": "Some of these results are doubtful; see the notes after them.", "values": {"formation_energy_eV_per_atom": -0.096, "energy_above_hull_meV_per_atom": 82, "cohesive_energy_eV_per_atom": 4.29, "band_gap_eV": 0.0, "states_at_fermi_level_per_eV_per_atom": 0.71, "unenhanced_sommerfeld_coefficient_mJ_per_K2_per_mol_of_atoms": 1.68, "density_g_per_cm3": 7.3, "volume_Å3_per_atom": 21.89, "magnetic_order": "antiferromagnetic", "kind_of_order_is_decided_in_this_method": true, "net_moment_μB_per_formula_unit": 0.0, "dimensions_of_bonding": 3, "is_polar": false, "nearest_neighbours_Å": {"Co–Co": 2.37, "Co–Ga": 2.51, "La–Co": 2.74}, "neighbours": {"La1": "7 Co (2 at 2.74, 1 at 3.21 and 4 at 3.56 Å, the nearest two 107° apart) and 6 La (4 at 3.49 and 2 at 3.72 Å)", "La2": "7 Co (2 at 2.74 and 5 at 3.25 to 3.45 Å, the nearest two 107° apart), 6 La at 3.49 to 3.72 Å and 1 Ga at 3.58 Å", "La3": "6 Co (1 at 2.81, 1 at 3.03 and 4 at 3.07 Å), 3 Ga (1 at 3.11 and 2 at 3.46 Å) and 5 La (1 at 3.51, 2 at 3.57 and 2 at 3.86 Å)", "Co1": "2 Co at 2.38 Å (174° apart) and 7 La (2 at 2.74, 1 at 3.21 and 4 at 3.36 Å)", "Co2": "2 Co at 2.37 and 2.38 Å (157° apart) and 5 La (2 at 2.74, 2 at 3.07 and 1 at 3.25 Å)", "Co3": "2 Co at 2.37 and 2.42 Å, 2 Ga at 2.51 Å and 4 La (1 at 2.81, 1 at 3.03 and 2 at 3.07 Å)", "Ga": "4 Co at 2.51 Å and 6 La (2 at 3.11 and 4 at 3.46 Å)"}, "lowest_mixture_of_other_formulas": [{"formula": "LaCo", "space_group": "P6_3/mmc", "share_of_atoms": 0.455, "formation_energy_eV_per_atom": -0.07, "structure_is_from": "our own calculations"}, {"formula": "LaCo3", "space_group": "R-3m", "share_of_atoms": 0.303, "formation_energy_eV_per_atom": -0.036, "structure_is_from": "Alexandria"}, {"formula": "La5Ga3", "space_group": "P4/ncc", "share_of_atoms": 0.242, "formation_energy_eV_per_atom": -0.557, "structure_is_from": "the Materials Project"}], "energy_above_that_mixture_meV_per_atom": 82}, "structure": {"cell": {"a": 4.405, "b": 9.677, "c": 22.59}, "sites": [["La", "4c", 0, 0.2994, 0.25], ["La", "8f", 0, -0.0204, 0.1583], ["La", "8f", 0, 0.2773, 0.0692], ["Co", "4c", 0, 0.6315, 0.25], ["Co", "8f", 0, 0.3548, 0.645], ["Co", "8f", 0, 0.437, 0.5462], ["Ga", "4a", 0, 0, 0]], "relaxed_in": "r²SCAN", "before_relaxation": {"source": "a guess, made by putting other elements into another crystal's structure, and relaxing or resizing it with learned potentials", "space_group": "Cmcm", "cell": {"a": 4.263, "b": 10.535, "c": 21.819}, "sites": [["La", "4c", 0, 0.306, 0.25], ["La", "8f", 0, 0.0019, 0.1566], ["La", "8f", 0, 0.2751, 0.0676], ["Co", "4c", 0, 0.6487, 0.25], ["Co", "8f", 0, 0.3324, 0.6432], ["Co", "8f", 0, 0.4361, 0.5481], ["Ga", "4a", 0, 0, 0]]}}, "notes_on_the_results": {"notes": ["DFT reaches this structure both by itself and after a learned potential has taken the relaxation's first steps. No distortion of lower symmetry was looked for, except any that an order of spins or orbitals brings, so the crystal may be unstable against one.", "In its magnetic order, a distortion shifts atoms by up to 0.03 Å, which is averaged out in the structure that is given."]}, "run_times": {"relaxation_and_ground_state": ["The learned potential PET-OMat, first guess at the structure, which DFT may not use (22 atoms): 16 s on 4 vCPUs (Intel Xeon).", "r²SCAN single point, 3 runs (22 atoms): from 72 s (24 k-points, spin-polarised) to 86 s (80 k-points, light settings) on 4 vCPUs (Intel Xeon), summing to 3.9 min.", "r²SCAN single point, 70 runs (spin-polarised): from 28 s to 6.5 min (both of those: 22 atoms, 80 k-points, light settings) on 16 vCPUs, summing to 1.9 h.", "r²SCAN relaxation, 5 runs (spin-polarised): from 38 s (22 atoms, 36 k-points, 2 steps) to 3.9 min (22 atoms, 80 k-points, 9 steps) on 16 vCPUs, summing to 9.5 min.", "r²SCAN single point, 6 runs (22 atoms, 80 k-points, spin-polarised, light settings): 9.2 to 23 min each on 16 vCPUs, summing to 1.7 h.", "r²SCAN single point with band energies (44 atoms, 96 k-points, bands at 138 k-points, spin-polarised): 8.8 min on 16 vCPUs (Intel Xeon).", "Together these used 63 vCPU-hours."]}}